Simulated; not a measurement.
{"formula": "Mg2CoCl6", "space_group": "P-31m", "property": "effective masses", "method": {"name": "r²SCAN+U+rVV10 without spin–orbit coupling or phonons, as the bare bands' conductivity masses, averaged over each edge's carriers at 300 K", "program": "The DFT code and BoltzTraP2 26.3.1"}, "notes": ["A carrier's mass is the harmonic mean over directions.", "The distance to the next band is the least at one k-point, among the states within 0.1 eV of the edge.", "The moments are held in their order, which a real crystal may have lost at 300 K. Another order, even of nearly the same energy, can halve or double a heavy mass.", "Values are capped at 50 mₑ. A heavier mass is only rough, and the interpolation's noise can make it far too light.", "These masses can depend strongly on the U, and with the same U two codes differed by a quarter in one of our tests. Real carriers in such a crystal may hop as small polarons, which are left out.", "The remaining notes are on the crystal's structure and ground state.", "In our tests on five chlorides and bromides, the gap in r²SCAN with a U was up to 1.5 eV too narrow.", "r²SCAN+U+rVV10 can choose the wrong magnetic order, or give one to a crystal that really has none."], "caution": "Some of these results are doubtful; see the notes after them.", "values": {"electron_mass_mₑ": 27, "electron_masses_by_direction_mₑ": {"in the ab plane": 18, "along c": "over 50"}, "electron_density_of_states_mass_mₑ": 10, "effective_density_of_conduction_states_at_300_K_per_cm3": 8.4e+20, "distance_to_the_next_conduction_band_of_its_spin_eV": 0.7, "hole_mass_mₑ": 14, "hole_masses_by_direction_mₑ": {"in the ab plane": 11, "along c": 32}, "hole_density_of_states_mass_mₑ": 21, "effective_density_of_valence_states_at_300_K_per_cm3": 2.4e+21, "distance_to_the_next_valence_band_of_its_spin_eV": 0.0}, "structure": {"cell": {"a": 6.231, "c": 5.799}, "sites": [["Mg", "2c", "1/3", "2/3", 0], ["Co", "1a", 0, 0, 0], ["Cl", "6k", 0.3292, 0, 0.2341]], "relaxed_in": "r²SCAN+U+rVV10 (U = 2.3 eV on Co)", "starting_structure": "a calculated one from the Alexandria database"}, "ground_state": {"method": "r²SCAN+U+rVV10", "program": "dft", "energy_above_hull_meV_per_atom": 2, "magnetic_order": "antiferromagnetic"}, "notes_on_the_results": {"notes": ["Electrons: 17.9 mₑ in the ab plane and 5900 along c, with a harmonic mean of 26.8. Their density-of-states mass, with all bands and valleys, is 10.4 mₑ. At the edge's own wavevector, the next band of its spin lies 0.82 eV higher. Among the states within 0.1 eV of the edge, that vertical distance falls to about 0.70 eV.", "The magnetic cell is twice as large as the crystal's primitive cell. That folds the bands, so the next band can be the same one, brought from another wavevector."], "on_the_method": {"known_error": "We have no test on magnets or on bands as narrow as its electrons' and holes', whose masses depend strongly on the functional and the U, and whose real carriers often hop as small polarons."}}, "run_times": {"this_property": ["r²SCAN+U+rVV10 single point with band energies, 4 runs (18 atoms, 144 k-points, spin-polarised): from 16 s (bands at 28 k-points) to 4.1 min (bands at 320 k-points) on 16 vCPUs, summing to 5.8 min.", "BoltzTraP2, band interpolation and Boltzmann transport (18 atoms, 12 bands, 151 irreducible k-points): 4 s on 4 vCPUs (Intel Xeon).", "Together these used 94 vCPU-minutes."]}}